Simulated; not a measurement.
{"formula": "CaCu2Ge2", "space_group": "P4/nmm", "property": "orbital make-up of the electronic states", "method": {"name": "r²SCAN, with Löwdin's projections of the states", "program": "our DFT code", "known_error": "In our tests on 61 crystals, our DFT code and VASP agreed within 0.05 eV on a centre and 1 point on a share nine times in ten, but another choice of orbitals often changes a share by 10 to 60% of itself, and typically moves a centre by 0.1 eV, or by 0.3 for an early metal's d and 0.7 for a metal's p."}, "notes": ["Our DFT code projects the states on free atoms' orbitals, made orthogonal by Löwdin's method, and our own script averages over energy, so counts and shares are approximate.", "A shell's centre is the mean energy of the middle 80% of its filled states, over all its element's atoms, and its marks are the means around their 10% and 90% points. Its count includes its share of the bonds, so a formally empty shell has one too.", "Energies are from the Fermi level, and states are counted down to −12 eV, or −17 for Ge 4s and Ge 4p. A shell may have gaps between its marks, so its centre is a mean and needn't be a level. Weight in a distant band can pull a mark far out, and the centre too.", "Densities of states are of both spins, and are converged to about 5%, except beside narrow peaks and in dips. Those at the Fermi level are averaged over about 0.1 eV, so beside a steep edge they take in its tail.", "The rest of the states lies in shells that aren't named, such as most elements' outer s, or in no orbital, as between the atoms. Most metals' empty p shells aren't projected on, so their neighbours' counts and shares take in part of that weight.", "The empty d shell of Ca is projected on for the shares, and not for the counts.", "The d shell of Ca is wide enough to take in part of the neighbours' states, so its weight at the Fermi level can be too high."], "caution": "The crystal's structure or ground state is in some doubt; see the notes after the results.", "structure": {"origin_choice": 2, "cell": {"a": 4.117, "c": 10.174}, "sites": [["Ca", "2c", 0.25, 0.25, 0.2444], ["Cu", "2a", 0.75, 0.25, 0], ["Cu", "2c", 0.25, 0.25, 0.6347], ["Ge", "2b", 0.75, 0.25, 0.5], ["Ge", "2c", 0.25, 0.25, 0.87]], "relaxed_in": "r²SCAN", "starting_structure": "a calculated one from the Alexandria database"}, "values": {"filled_shells": {"Cu 3d": {"electrons_per_atom": 9.7, "centre_eV": -3.46, "lower_mark_eV": -4.4, "upper_mark_eV": -2.4}, "Ge 4s": {"electrons_per_atom": 1.6, "centre_eV": -8.6, "lower_mark_eV": -10.9, "upper_mark_eV": -2.7}, "Ge 4p": {"electrons_per_atom": 3.4, "centre_eV": -3.04, "lower_mark_eV": -6.2, "upper_mark_eV": -0.6}}, "states_at_the_fermi_level_per_eV_per_atom": 0.35, "mean_states_per_eV_per_atom_in_ranges_from_the_fermi_level": {"−1.5 to 0 eV": 0.45, "−0.3 to 0 eV": 0.39, "0 to 0.3 eV": 0.35, "0 to 1.5 eV": 0.27}, "shares_at_the_fermi_level_percent": {"Ge 4p": 53, "Cu 3d": 16, "Ca 3d": 15, "Ge 4s": 6, "the rest": 9}, "states_at_the_fermi_level_per_eV_per_atom_of_its_element": {"Ca 3d": 0.26, "Cu 3d": 0.14, "Ge 4s": 0.055, "Ge 4p": 0.46}}, "ground_state": {"method": "r²SCAN", "program": "our DFT code", "energy_above_hull_meV_per_atom": 46, "magnetic_order": "none"}, "notes_on_the_results": {"notes": ["Within 1.5 eV of the Fermi level the density of states, per eV and atom and averaged over about 0.1 eV, is highest (0.51) at −1.20 eV. Within 1.5 eV of the Fermi level it is lowest (0.14) at +1.20 eV.", "The remaining notes are on the crystal's structure and ground state.", "The crystal lies 46 meV per atom above another structure of this formula, one from the Materials Project in space group I4/mmm."]}, "run_times": {"this_property": ["Our DFT code, r²SCAN single point with density of states, 2 runs (10 atoms, 324 k-points, 1,792-point k-mesh for the density of states): 20 to 23 s each on 16 vCPUs (Intel Xeon).", "Of these, the runs added for the analysis of the shells (methods run: r²SCAN) used 6.1 vCPU-minutes.", "Of these, the runs added for the analysis of the Fermi level (methods run: r²SCAN) used 5.3 vCPU-minutes.", "A calculation may also rest on runs that weren't added for it."]}}